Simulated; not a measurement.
{"property": "adsorption energy", "adsorbate": "SiH2(NHtBu)2", "adsorbate_name": "bis(tert-butylamino)silane", "adsorbate_formula": "C8H22N2Si", "surface": "Ru(0001), with a full layer of H in fcc hollows", "series": ["Adsorption of the disubstituted silanes, SiH2X2, on Ru(0001), with a full layer of H in fcc hollows, changing the group X", "Adsorption of SiH2(NHtBu)2 on Ru(0001), changing how the surface is ended"], "definition": "The energy of the slab with one adsorbate, less those of the relaxed clean slab and the free adsorbate, so that a negative one means binding. It has no zero-point, thermal or spin–orbit term.", "method": "Plane-wave PAW DFT, with a dipole correction and Gaussian smearing of 0.2 eV, extrapolated to none. r²SCAN+rVV10 relaxed the slabs at a cutoff of 570 eV with a shifted 2×2 mesh, and their energies are single points with a shifted 3×3 mesh. rev-vdW-DF2 and vdW-DF2 each relaxed the lowest structure and its references again, with no search of its own (so a looser form may be lower in it) and with the slab scaled to its own lattice, at 510 eV (570 for vdW-DF2). The free adsorbate is in a box, at Γ with 0.01 eV of smearing, relaxed from a conformer that the learned potential OrbMol chose. The DFT code's cutoffs are the middle of a smooth edge, and its single points have its search for lower electronic states. The slab's runs have no spin.", "slab": "The slab was cut from the bulk crystal, with 4 atomic layers. The lowest 2 are held at the bulk's places. Its pattern was then repeated in a wider cell. Its cell has 100 Ru and 25 H, and one adsorbate on one side, which is 0.63 per nm².", "search": "The learned potential PET-MAD with D3 and another learned potential proposed poses from 240 starts and 48 further moves. DFT took a few steps in 11 trials, and went on to relax 4. The search was for the whole molecule, and didn't look for its reactions, whose products may lie much lower. Starts were put in contact, so a barrier may lie between the gas and a structure here.", "known_errors": "This sort of face wasn't checked against measurements. On others r²SCAN+rVV10 mostly bound small adsorbates too strongly, with mean errors of 23% for atoms, radicals and CO on bare metals, 31% for other molecules there and 41% on bare conducting compounds. Against the RPA on its own structures, on Cu, Ru, Mo and TiN, r²SCAN+rVV10 bound molecules more strongly by 0.42 eV on average (44%, in 38 cases), and atoms and radicals by 0.45 eV (12%, in 17). rev-vdW-DF2 did so by 21% and 13%. In 70 random cases, two searches that were at least as thorough as this one differed by over 0.05 eV in five (by up to 1.2 eV, or about 50%), and in a sixth only one of them found a minimum with the molecule whole. So a lower structure is missed in a few per cent or more. In 25 cases, 1.3 to 2 times the area moved the energy by 0.02 eV on average (1%), and 0.19 at most. On ten metallic faces two more held layers moved CO's and O's energies by 0.06 eV on average (2%), and by 0.13 at most.", "adsorption_energy_eV": {"r²SCAN+rVV10": -0.93, "rev-vdW-DF2": -0.64, "vdW-DF2": 0.4}, "agreement": "The functionals disagree on the sign, which is negative only in r²SCAN+rVV10 and rev-vdW-DF2. They span 1.33 eV, or 143% of r²SCAN+rVV10's value.", "lower_product_from_another_start": {"about": "So in r²SCAN+rVV10 the whole adsorbate is at best metastable. The barrier to this wasn't calculated and may be high, and other products may lie lower.", "binding": "It has become C8H23N2Si (with H from the slab, bonded to the surface's Ru). Within the slab 3 Ru–H bonds opened.", "energy_from_the_same_zero_eV": {"r²SCAN+rVV10": -1.21, "rev-vdW-DF2": -0.97, "vdW-DF2": null}, "why_null": {"vdW-DF2": "It didn't keep this form in that functional. It is split into C8H22N2Si (with H from the slab, bonded to the surface's Ru) and H (bonded to the surface's Ru). Within the adsorbate 1 Si–H bond opened. Within the slab 3 Ru–H bonds opened."}}, "in_r²SCAN+rVV10": {"geometry": {"about": "A bond here is a distance within 0.4 Å of the sum of two covalent radii, or 0.3 Å with H.", "binding": "2 of its H are each bonded to 1 Ru of the surface; its Si is bonded to 2 Ru of the surface. Within the slab 3 Ru–H bonds formed.", "bonds_to_the_surface": {"adsorbate H (which had bonds to 1 Si) to surface Ru (which had 3 H among its neighbours)": {"ang": [1.65, 1.66], "bond_index_ICOBI": [0.39, 0.38]}, "adsorbate Si (which had bonds to 2 H and 2 N) to surface Ru (which had 3 H among its neighbours)": {"ang": [2.45, 2.46], "bond_index_ICOBI": [0.37, 0.36]}}, "height_of_its_lowest_Si_over_the_outermost_Ru_ang": 2.28, "its_most_changed_bonds_free_and_adsorbed_ang": {"Si–H": [[1.489, 1.718], [1.484, 1.711]], "C–N": [[1.468, 1.48], [1.469, 1.478]]}, "largest_move_in_the_slab_but_for_H_ang": {"Ru": 0.3}, "shortest_distance_to_its_periodic_images_ang": 5.5}, "parts_of_the_energy_eV": {"straining_the_slab": 1.75, "straining_the_adsorbate": 1.57, "between_its_periodic_images_without_the_slab": 0.0, "joining_the_two_in_those_shapes": -4.25}, "rVV10's_term_within_the_whole_eV": -0.89, "bader_charges_e": {"net_on_the_adsorbate's_atoms": 0.33, "at_its_closest_bonds_before_and_after": {"adsorbate Si (which had bonds to 2 H and 2 N)": [3.03, 2.62], "adsorbate H (which had bonds to 1 Si)": [-0.72, -0.41], "surface Ru (which had 3 H among its neighbours)": [0.21, 0.12]}}, "dipole_of_the_free_adsorbate_debye": 1.26, "work_function_clean_and_covered_eV": [5.08, 4.22], "d_band_centre_of_the_clean_site_from_the_fermi_level_eV": {"Ru": -1.81}, "other_relaxed_structures": [{"binding": "No atom of it is within bonding distance of the surface, and it has no ordinary hydrogen bond.", "energy_from_the_same_zero_eV": -0.82}], "structure": {"about": "In Å, from the slab's nearest atom, with z along the outward normal.", "cell_ang": [[13.485, 0.0, 0.0], [-6.743, 11.678, 0.0], [0.0, 0.0, 31.0]], "adsorbate": ["Si -0.88 -1.08 2.02", "H -1.63 -2.56 1.64", "H 0.14 0.25 1.62", "C -4.37 0.34 3.54", "C -3.07 -0.42 3.85", "C -3.35 -1.92 3.89", "C -2.54 0.06 5.20", "N -2.09 -0.12 2.78", "H -5.08 0.22 4.36", "H -4.17 1.41 3.41", "H -4.83 -0.03 2.63", "H -2.44 -2.48 4.11", "H -4.08 -2.13 4.67", "H -3.76 -2.26 2.94", "H -3.28 -0.10 5.98", "H -2.31 1.13 5.17", "H -1.63 -0.47 5.47", "H -2.08 0.86 2.53", "C 2.52 -1.95 3.70", "C 1.12 -1.49 4.13", "C 1.12 0.03 4.27", "C 0.77 -2.15 5.46", "N 0.14 -1.92 3.11", "H 2.54 -3.03 3.55", "H 2.80 -1.47 2.76", "H 3.26 -1.69 4.46", "H 1.47 0.51 3.35", "H 0.13 0.42 4.50", "H 1.80 0.33 5.07", "H 0.78 -3.24 5.36", "H -0.22 -1.86 5.81", "H 1.50 -1.88 6.23", "H 0.32 -2.88 2.84"], "nearest_atoms_of_the_slab": ["Ru 0.00 0.00 0.00", "H -2.85 -3.24 0.74", "Ru -1.39 -2.39 0.01", "H -0.02 1.69 0.75", "H 1.46 -0.84 0.72", "H 0.05 -3.24 0.72", "H -2.71 1.61 0.74", "H -4.10 -0.86 0.74", "H 4.06 -0.81 0.75", "H -5.39 1.52 0.74", "H 2.73 -3.18 0.76", "H -6.76 -0.81 0.75", "H -5.42 -3.16 0.76", "Ru -5.41 -0.04 -0.29", "Ru -2.73 -0.03 -0.23", "H 2.69 1.52 0.75", "Ru 1.36 2.32 -0.29", "H -1.35 -5.49 0.75", "Ru -2.72 -4.74 -0.29", "Ru -4.09 -2.38 -0.29", "H -1.26 -0.87 -1.15", "Ru -1.37 2.33 -0.29", "Ru 2.73 -0.04 -0.29", "Ru 1.40 -2.41 -0.28", "Ru 0.01 -4.74 -0.29", "Ru 4.04 -2.38 -0.29", "H 1.35 -5.50 0.76", "H -1.36 3.87 0.76"]}}, "as_the_other_functionals_relaxed_it": {"rev-vdW-DF2": {"lattice_longer_by_percent": 0.5, "bond_from_its_H_to_Ru_ang": 1.67}, "vdW-DF2": {"lattice_longer_by_percent": 3.6, "binding": "2 of its H are each bonded to 1 Ru of the surface; its Si is bonded to 2 Ru of the surface. Within the slab 1 Ru–H bond formed.", "bond_from_its_H_to_Ru_ang": 1.68}}, "orbital_levels_from_the_vacuum_eV": {"about": "An empty level within 1.2 eV of the vacuum is left out.", "r²SCAN+rVV10": {"free_adsorbate": {"highest_filled": -5.37}}}, "runs_below": "They are those on the slab with its adsorbate, and any that ran out of memory. The references' had like inputs, and are left out with their warnings. The first steps were stopped after six on purpose, which the DFT code can call a failure.", "run_times": ["relaxations with a learned potential, and not DFT (158 atoms): 56 s on one shared H100.", "search for poses with the learned potential PET-MAD-S 1.6.0 and D3 (158 atoms): 2,962 s on 16 vCPUs (AMD EPYC).", "run in the DFT code that needed more memory, 14 runs: 152 to 476 s each on 8 vCPUs (AMD EPYC, Intel Xeon).", "r²SCAN+rVV10 first steps from several poses in the DFT code, 4 runs (158 atoms): 435 to 4,265 s each on 16 vCPUs (AMD EPYC, Intel Xeon).", "r²SCAN+rVV10 relaxation, 4 runs (158 atoms): 423 to 2,706 s each on 16 vCPUs (AMD EPYC, Intel Xeon).", "r²SCAN+rVV10 single point, 3 runs (158 atoms): 606 to 3,016 s each on 16 vCPUs (AMD EPYC, Intel Xeon).", "rev-vdW-DF2 relaxation, 2 runs (158 atoms): 693 to 1,177 s each on 16 vCPUs (AMD EPYC, Intel Xeon).", "rev-vdW-DF2 single point, 2 runs (158 atoms): 71 to 82 s each on 32 vCPUs (AMD EPYC).", "vdW-DF2 relaxation, 2 runs (158 atoms): 1,569 to 1,651 s each on 16 vCPUs (Intel Xeon).", "vdW-DF2 single point, 2 runs (158 atoms): 135 to 291 s each on 32 vCPUs (AMD EPYC, Intel Xeon)."]}